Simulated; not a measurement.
{"formula": "La2PdCu6Al3", "space_group": "P2/m", "property": "electric field gradients and quadrupole couplings", "method": {"name": "r²SCAN", "program": "our DFT code", "known_error": "In our tests on 74 crystals, 83 quadrupole couplings of various elements lay typically 10% from the measured ones, and within 25% four times in five, though small ones can be far off."}, "notes": ["The gradients are for atoms at rest. Vzz is the tensor's principal value of largest size. A coupling is the size of eQVzz/h, for the isotope's tabulated quadrupole moment Q (Stone, IAEA, INDC(NDS)-0833, 2021). A site's number counts its element's sites in the structure's order.", "The gradient at Pd is what is left of large parts that cancel. In our repeats of gradients over 0.3 × 10²¹ V/m² that passed our other checks, our DFT code's and VASP's sizes differed by over a quarter at 3 of 36 sites of Pd and 12 of 55 of Pt.", "At La, Pd, Al1 and Al2, a coarser mesh of k-points may change the gradient by up to a quarter, or by 0.04 × 10²¹ V/m² where it is small."], "structure": {"cell": {"a": 5.343, "b": 4.172, "c": 9.016, "beta": 90.98}, "sites": [["La", "2m", 0.2296, 0, 0.2454], ["Pd", "1b", 0, 0.5, 0], ["Cu", "1e", 0.5, 0.5, 0], ["Cu", "1h", 0.5, 0.5, 0.5], ["Cu", "2m", 0.2657, 0, 0.5845], ["Cu", "2m", 0.2843, 0, 0.9097], ["Al", "1f", 0, 0.5, 0.5], ["Al", "2n", 0.2694, 0.5, 0.7524]], "relaxed_in": "r²SCAN", "starting_structure": "a calculated one, made by putting other elements into a structure from the Materials Project or the Crystallography Open Database and relaxing it with the learned potential PET-OMat"}, "values": {"sites": {"La": {"Vzz_1e21_V_per_m2": 4.48, "asymmetry": 0.11, "isotope": "139La", "quadrupole_coupling_size_MHz": 22.3, "highest_NQR_line_MHz": 4.77}, "Pd": {"Vzz_1e21_V_per_m2": 8.42, "asymmetry": 0.79, "isotope": "105Pd", "quadrupole_coupling_size_MHz": 134, "highest_NQR_line_MHz": 36.8}, "Cu1": {"Vzz_1e21_V_per_m2": 3.63, "asymmetry": 0.53, "Vzz_axis": "at 83° to its shortest bond (to Cu)", "isotope": "63Cu", "quadrupole_coupling_size_MHz": 19.3, "highest_NQR_line_MHz": 10.1}, "Cu2": {"Vzz_1e21_V_per_m2": -3.32, "asymmetry": 0.04, "Vzz_axis": "along b", "isotope": "63Cu", "quadrupole_coupling_size_MHz": 17.7, "highest_NQR_line_MHz": 8.84}, "Cu3": {"Vzz_1e21_V_per_m2": -2.49, "asymmetry": 0.77, "Vzz_axis": "along b", "isotope": "63Cu", "quadrupole_coupling_size_MHz": 13.2, "highest_NQR_line_MHz": 7.24}, "Cu4": {"Vzz_1e21_V_per_m2": -3.42, "asymmetry": 0.73, "Vzz_axis": "along b", "isotope": "63Cu", "quadrupole_coupling_size_MHz": 18.2, "highest_NQR_line_MHz": 9.87}, "Al1": {"Vzz_1e21_V_per_m2": 0.58, "asymmetry": 0.07, "isotope": "27Al", "quadrupole_coupling_size_MHz": 2.05, "highest_NQR_line_MHz": 0.614}, "Al2": {"Vzz_1e21_V_per_m2": -0.65, "asymmetry": 0.52, "isotope": "27Al", "quadrupole_coupling_size_MHz": 2.32, "highest_NQR_line_MHz": 0.665}}}, "ground_state": {"method": "r²SCAN", "program": "our DFT code", "energy_above_hull_meV_per_atom": 11, "magnetic_order": "none"}, "notes_on_the_results": {"notes": ["By Löwdin's projections, Cu1's d orbitals hold 9.73 electrons, and dxy + dx²−y² − (dxz + dyz)/2 − dz² is −0.01, with z along the axis of Vzz; Cu2's d orbitals hold 9.72 electrons, and dxy + dx²−y² − (dxz + dyz)/2 − dz² is −0.03, with z along the axis of Vzz; Cu4's d orbitals hold 9.72 electrons, and dxy + dx²−y² − (dxz + dyz)/2 − dz² is +0.02, with z along the axis of Vzz. These counts move charge from anions to cations, so they compare only between sites with like neighbours, and to about 0.03 electron. A positive imbalance makes Vzz more positive, but uneven p orbitals, which aren't counted, often outweigh it."]}, "run_times": {"this_property": ["Our DFT code, r²SCAN single point with electric field gradients, 2 runs (12 atoms): 20 s (448 k-points) and 37 s (936 k-points) on 16 vCPUs (AMD EPYC).", "Our DFT code, r²SCAN single point (12 atoms, 448 k-points): 27 s on 16 vCPUs (AMD EPYC).", "Together these used 22 vCPU-minutes."]}}